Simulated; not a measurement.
{"formula": "C6H2Br2N2O", "space_group": "P2_12_12_1", "property": "relaxed structure and formation energy", "method": {"name": "r²SCAN+rVV10", "program": "dft", "known_error": "On molecular and organic crystals with hydrogen in our tests, none with a Hubbard U, it put 14 formation energies 0.1 eV per atom below their measured enthalpies, and made volumes 5% too small, on average. Its competing phases and elements may have used any of our builds. Put on one zero, their energies agreed within 0.13 meV per atom in nine of ten, but about one magnetic run in fifty ended in another state."}, "notes": ["A learned potential took the relaxation's first steps, and DFT finished it. No distortion of lower symmetry was looked for, except any that an order of spins or orbitals brings, so the crystal may be unstable against one.", "The hull is built from a list of measured and predicted phases of these elements, in the same method. Most of those were relaxed by a learned potential and then loosely by DFT, which in a few left the potential's cell as it was.", "The cohesive energy is relative to free atoms, and not to free molecules.", "An organic compound can lie far above the hull and still keep, since its bonds change only over high barriers.", "The groups are judged by their atoms' distances, and leave out bonds to metals.", "A label such as C1 counts that element's sites, in the structure's order.", "The formation energy is relative to graphite, H₂ molecules, O₂ molecules, N₂ molecules and solid Br₂.", "Our list of phases has no other structure of this formula, so none was compared.", "In a crystal of molecules, the gap in r²SCAN+rVV10 was typically 35 to 45% narrower than by G₀W₀ in our tests."], "structure": {"cell": {"a": 4.043, "b": 6.537, "c": 26.972}, "sites": [["C", "4a", 0.0907, 0.1907, 0.1439], ["C", "4a", 0.0696, 0.0656, 0.3977], ["C", "4a", 0.1272, 0.4286, 0.0743], ["C", "4a", 0.1043, 0.8178, 0.3284], ["C", "4a", 0.2029, 0.2443, 0.0955], ["C", "4a", 0.1889, 0.0091, 0.3495], ["H", "4a", 0.1632, 0.0439, 0.1589], ["H", "4a", 0.1484, 0.8654, 0.5752], ["O", "4a", 0.133, 0.6952, 0.8684], ["N", "4a", 0.1254, 0.8414, 0.8323], ["N", "4a", 0.1803, 0.25, 0.4084], ["Br", "4a", 0.231, 0.2542, 0.766], ["Br", "4a", 0.2654, 0.5067, 0.0107]], "relaxed_in": "r²SCAN+rVV10", "before_relaxation": {"source": "a measured one from the Crystallography Open Database", "space_group": "P2_12_12_1", "cell": {"a": 4.098, "b": 6.553, "c": 26.857}, "sites": [["C", "4a", 0.0779, 0.1924, 0.1431], ["C", "4a", 0.0856, 0.0624, 0.3975], ["C", "4a", 0.1098, 0.4286, 0.0743], ["C", "4a", 0.1125, 0.8144, 0.3296], ["C", "4a", 0.1838, 0.248, 0.0944], ["C", "4a", 0.1965, 0.0058, 0.3501], ["H", "4a", 0.1445, 0.0648, 0.1565], ["H", "4a", 0.1893, 0.846, 0.5757], ["O", "4a", 0.1232, 0.7015, 0.8679], ["N", "4a", 0.1195, 0.8506, 0.8318], ["N", "4a", 0.1951, 0.2445, 0.408], ["Br", "4a", 0.2286, 0.2588, 0.7675], ["Br", "4a", 0.243, 0.5092, 0.0113]]}}, "values": {"formation_energy_eV_per_atom": 0.181, "energy_above_hull_meV_per_atom": 489, "cohesive_energy_eV_per_atom": 4.92, "band_gap_eV": 2.01, "gap_is_direct": false, "least_direct_gap_eV": 2.1, "density_g_per_cm3": 2.59, "volume_Å3_per_atom": 13.71, "magnetic_order": "none", "covalent_groups_of_non_metals_per_formula_unit": {"C6H2Br2N2O": 1}, "dimensions_of_bonding": 0, "is_polar": false, "nearest_neighbours_Å": {"C–H": 1.08, "C–N": 1.32, "O–N": 1.36, "C–C": 1.37, "C–Br": 1.87}, "neighbours": {"C1 and C5": "1 H at 1.08 Å and 2 C at 1.37 to 1.43 Å (C–C–C 122°)", "C2 and C6": "1 N at 1.32 Å and 2 C at 1.42 to 1.43 Å", "C3 and C4": "2 C at 1.37 to 1.42 Å (117° apart) and 1 Br at 1.87 Å", "H1 and H2": "1 C at 1.08 Å", "O": "2 N at 1.36 and 1.37 Å (113° apart)", "N1 and N2": "1 C at 1.32 Å and 1 O at 1.36 to 1.37 Å (C–N–O 105°)", "Br1 and Br2": "1 C at 1.87 Å"}, "lowest_mixture_of_other_formulas": [{"formula": "C", "share_of_atoms": 0.423}, {"formula": "NH4Br3", "space_group": "Pnma", "share_of_atoms": 0.308, "formation_energy_eV_per_atom": -0.467, "structure_is_by_analogy": true}, {"formula": "N2", "space_group": "P4_2/mnm", "share_of_atoms": 0.115, "formation_energy_eV_per_atom": -0.047, "structure_is_from": "the Materials Project"}, {"formula": "CO2", "space_group": "Pa-3", "share_of_atoms": 0.115, "formation_energy_eV_per_atom": -1.384, "structure_is_from": "the Materials Project"}, {"formula": "Br2", "share_of_atoms": 0.038}], "energy_above_that_mixture_meV_per_atom": 489}, "measured": ["Measured at 200 K: a = 4.098 Å, b = 6.553 Å and c = 26.857 Å (Journal of the American Chemical Society, 2008; COD 4107286). The relaxed volume is 1.2% smaller. In the measured cell, the relaxed fractional coordinates put every atom but H within 0.10 Å of its measured place, and every H within 0.22 Å. A measured place of H is often rough, above all where it was found with X-rays, which hardly see H and put it too near the atom that it is bonded to.", "Measured: volume 13.87 Å³/atom (200 K, diffraction)."], "notes_on_the_results": {"notes": ["The strongest bonds, judged by their lengths, form separate C₆H₂ON₂Br₂ groups, and the shortest contact between those is H–O at 2.57 Å. Between atoms other than H it is N–Br at 3.07 Å.", "No moments survive from a start with parallel spins.", "The band gap is indirect, from a point near k = (0.17, 0, 0) to the zone-boundary point k = (0, 0.5, 0.5). The least direct gap lies at the zone-boundary point k = (0, 0.5, 0.5). Here k is in the reciprocal axes of the conventional cell."]}, "run_times": {"relaxation_and_ground_state": ["The learned potential PET-MAD, first guess at the structure, which DFT may not use (52 atoms): 30 s on 4 vCPUs (AMD EPYC).", "r²SCAN+rVV10 single point (52 atoms, 18 k-points, spin-polarised): 27 s on 16 vCPUs (Intel Xeon).", "r²SCAN+rVV10 relaxation, 2 runs (52 atoms): 42 s (56 k-points, 2 steps) and 46 s (18 k-points, 12 steps) on 16 vCPUs (Intel Xeon).", "r²SCAN+rVV10 single point with band energies, 3 runs (52 atoms, 18 k-points): from 26 s (bands at 7 k-points) to 55 s (bands at 52 k-points) on 16 vCPUs (Intel Xeon), summing to 2.0 min.", "Together these used 64 vCPU-minutes."]}}